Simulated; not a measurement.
{"formula": "ThIrBC", "space_group": "P4/nmm", "property": "orbital make-up of the electronic states", "method": {"name": "r²SCAN, with Löwdin's projections of the states", "program": "our DFT code", "known_error": "In our tests on 61 crystals, our DFT code and VASP agreed within 0.05 eV on a centre and 1 point on a share nine times in ten, but another choice of orbitals often changes a share by 10 to 60% of itself, and typically moves a centre by 0.1 eV, or by 0.3 for an early metal's d and 0.7 for a metal's p."}, "notes": ["Our DFT code projects the states on free atoms' orbitals, made orthogonal by Löwdin's method, and our own script averages over energy, so counts and shares are approximate.", "A shell's centre is the mean energy of the middle 80% of its filled states, over all its element's atoms, and its marks are the means around their 10% and 90% points. Its count includes its share of the bonds, so a formally empty shell has one too.", "Energies are from the Fermi level, and states are counted down to −12 eV, or −17 for Th 6d, B 2p and C 2p. A shell may have gaps between its marks, so its centre is a mean and needn't be a level. Weight in a distant band can pull a mark far out, and the centre too.", "Densities of states are of both spins, and are converged to about 5%, except beside narrow peaks and in dips. Those at the Fermi level are averaged over about 0.1 eV, so beside a steep edge they take in its tail.", "The rest of the states lies in shells that aren't named, such as most elements' outer s, or in no orbital, as between the atoms. Most metals' empty p shells aren't projected on, so their neighbours' counts and shares take in part of that weight.", "The d shell of Th is wide enough to take in part of the neighbours' states, so its weight in the filled states and at the Fermi level can be too high.", "The f shell of Th is empty in the free atom, so its count is mixed in from other states, and its weight in the filled states and at the Fermi level depends much on the projection.", "These states are calculated without spin–orbit coupling, which would split Ir 5d, Th 5f and Th 6d."], "values": {"filled_shells": {"Th 6d": {"electrons_per_atom": 2.3, "centre_eV": null, "lower_mark_eV": null, "upper_mark_eV": -0.9}, "Th 5f": {"electrons_per_atom": 0.6, "centre_eV": -2.17, "lower_mark_eV": -6.4, "upper_mark_eV": -0.6}, "Ir 5d": {"electrons_per_atom": 7.8, "centre_eV": -3.29, "lower_mark_eV": -6.4, "upper_mark_eV": -1.0}, "B 2p": {"electrons_per_atom": 2.4, "centre_eV": -4.89, "lower_mark_eV": null, "upper_mark_eV": -1.5}, "C 2p": {"electrons_per_atom": 3.2, "centre_eV": -2.46, "lower_mark_eV": -5.8, "upper_mark_eV": -0.9}}, "states_at_the_fermi_level_per_eV_per_atom": 0.23, "mean_states_per_eV_per_atom_in_ranges_from_the_fermi_level": {"−1.5 to 0 eV": 0.59, "−0.3 to 0 eV": 0.23, "0 to 0.3 eV": 0.19, "0 to 1.5 eV": 0.29}, "shares_at_the_fermi_level_percent": {"Ir 5d": 32, "Th 6d": 21, "B 2p": 17, "C 2p": 12, "Th 5f": 10, "the rest": 8}, "states_at_the_fermi_level_per_eV_per_atom_of_its_element": {"Th 6d": 0.19, "Th 5f": 0.092, "Ir 5d": 0.29, "B 2p": 0.15, "C 2p": 0.11}}, "structure": {"origin_choice": 2, "cell": {"a": 3.869, "c": 7.696}, "sites": [["Th", "2c", 0.25, 0.25, 0.3283], ["Ir", "2a", 0.75, 0.25, 0], ["B", "2c", 0.25, 0.25, 0.8564], ["C", "2c", 0.25, 0.25, 0.65]], "relaxed_in": "r²SCAN", "starting_structure": "a calculated one from the Open Quantum Materials Database"}, "ground_state": {"method": "r²SCAN", "program": "our DFT code", "energy_above_hull_meV_per_atom": 0, "magnetic_order": "none"}, "notes_on_the_results": {"notes": ["Part of Th 6d lies far down, among the s bands, which pull its lower mark down to −9.2 eV, and can pull its centre too, which comes out at −3.28 eV, so neither is given as a value.", "Part of B 2p lies far down, among the s bands, which pull its lower mark down to −8.7 eV, so that isn't given as a value.", "Within 1.5 eV of the Fermi level the density of states, per eV and atom and averaged over about 0.1 eV, is highest (0.96) at the lower end of that range. Within 1.5 eV of the Fermi level it is lowest (0.17) at +0.30 eV."]}, "run_times": {"this_property": ["Our DFT code, r²SCAN single point with density of states (8 atoms, 405 k-points, 2,601-point k-mesh for the density of states): 8 s on 16 vCPUs (Intel Xeon)."]}}